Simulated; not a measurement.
{"formula": "GaMo4Te4S4", "space_group": "F-43m", "property": "band gap and magnetic moments under pressure", "method": {"name": "r²SCAN, from cells of slightly less and more volume with the shape and atoms relaxed, at 0 K", "program": "dft", "known_error": "In our tests of r²SCAN on nine mostly stiff crystals without moments, the gap's dE/d ln V was on average 1.0 eV from the measured one and its dE/dP 7 meV per GPa, though a soft crystal's error per GPa can be many times that, and those tests say nothing of a magnet's slopes."}, "notes": ["The slopes leave out spin–orbit coupling, which can change them.", "The remaining notes are on the crystal's structure and ground state.", "r²SCAN can choose the wrong magnetic order, or give one to a crystal that really has none."], "caution": "Some of these results are doubtful; see the notes after them.", "values": {"gap_slope_with_pressure_meV_per_GPa": -24.3, "gap_slope_with_log_volume_eV": 1.51, "least_direct_gap_slope_with_log_volume_eV": 0.56, "log_moment_slope_with_log_volume": 0.47, "hydrostatic_bulk_modulus_GPa": 62.2}, "structure": {"cell": {"a": 10.658}, "sites": [["Ga", "4a", 0, 0, 0], ["Mo", "16e", 0.4064, 0.4064, 0.4064], ["Te", "16e", 0.137, 0.137, 0.137], ["S", "16e", 0.6237, 0.6237, 0.6237]], "relaxed_in": "r²SCAN", "starting_structure": "a guess, made by putting other elements into another crystal's structure, and relaxing or resizing it with learned potentials"}, "ground_state": {"method": "r²SCAN", "program": "dft", "energy_above_hull_meV_per_atom": 0, "band_gap_eV": 0.33, "band_gap_with_spin_orbit_eV": 0.23, "magnetic_order": "ferromagnetic", "kind_of_order_is_decided_in_this_method": false}, "notes_on_the_results": {"notes": ["With 1% less and more volume (steps of 0.01 in ln V), and the shape and atoms relaxed, in the same magnetic order, the pressure changes by +0.64 and −0.61 GPa, which is a bulk modulus of 62.2 GPa.", "The r²SCAN gap changes by −15 meV when squeezed and by +15 meV when stretched, so dE/d ln V is 1.51 eV and dE/dP is −24.3 meV per GPa.", "The least direct gap changes by −6 meV when squeezed and by +5 meV when stretched, so its dE/d ln V is 0.56 eV and its dE/dP is −9.1 meV per GPa.", "The integral of the spin density's size, which is 0.10 μB per atom, changes by −0.47% when squeezed and by +0.47% when stretched, so d ln m/d ln V is 0.47. The net moment doesn't change.", "Its elastic constants didn't settle whether the structure is mechanically stable, and these results are for it with its symmetry kept.", "A slope of under 1 eV in the volume is within the method's error, so even its sign is unsure.", "The remaining notes are on the crystal's structure and ground state.", "The magnetic order is undecided, since no other order was obtained on this structure.", "A distortion to a lower symmetry strains the crystal by up to 0.9% and shifts atoms by up to 0.05 Å, which is averaged out in the structure that is given.", "In r²SCAN, a gap as narrow as this crystal's is often half the real one, or less."]}, "run_times": {"this_property": ["r²SCAN relaxation in a fixed cell, 6 runs (13 atoms, 5×5×5 k-mesh, spin-polarised): from 20 s (1 step) to 2.5 min (7 steps) on 16 vCPUs (Intel Xeon), summing to 8.2 min.", "r²SCAN single point with band energies, 3 runs (13 atoms, 5×5×5 k-mesh, bands at 40 k-points, spin-polarised): 25 to 33 s each on 16 vCPUs (Intel Xeon), summing to 87 s.", "Together these used 2.6 vCPU-hours."]}}